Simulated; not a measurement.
{"formula": "V2O3", "space_group": "C2/c", "property": "thermal expansion", "method": {"name": "the quasi-harmonic approximation to first order (Grüneisen's relation), by finite displacements in r²SCAN+U", "program": "The DFT code for the forces and stresses, with our own scripts for the phonons and their sums", "known_error": "In our test of r²SCAN on 31 insulators without moments, mostly simple and all bonded in three dimensions, which left out unsettled results, the mean coefficient near 300 K was typically 9% from the measured one, and nine in ten were within 20%."}, "notes": ["Wavevectors q are in the reciprocal axes of the conventional cell.", "The remaining notes are on the crystal's structure and ground state.", "In our tests on oxides, the gap in r²SCAN with a U missed measured ones by 0.5 eV on average, and was about as often too wide as too narrow.", "r²SCAN+U can choose the wrong magnetic order, or give one to a crystal that really has none.", "With a U, an order of the d orbitals can distort a crystal far more than it really does."], "caution": "The crystal's structure or ground state is in some doubt; see the notes after the results.", "structure": {"cell": {"a": 8.631, "b": 5.074, "c": 5.545, "beta": 123.34}, "sites": [["V", "8f", 0.0955, 0.2469, 0.0482], ["O", "4e", 0, 0.0697, 0.25], ["O", "8f", 0.1527, 0.4001, 0.7579]], "relaxed_in": "r²SCAN+U (U = 1 eV on V)", "starting_structure": "a measured one from the Crystallography Open Database"}, "values": {"mean_linear_expansion_at_300_K_1e-6_per_K": null}, "ground_state": {"method": "r²SCAN+U", "program": "dft", "energy_above_hull_meV_per_atom": 0, "magnetic_order": "antiferromagnetic", "kind_of_order_is_decided_in_this_method": false}, "notes_on_the_results": {"notes": ["The expansion isn't settled, since its modes vary too much over the zone: a set of wavevectors and a finer one give mean linear coefficients of 5.3 and 5.1 × 10⁻⁶/K, and differ by up to 2.6 in one direction. The numbers that follow may be far off, and aren't counted as results. The phonons are frozen waves at 2 special wavevectors, in supercells of up to 40 atoms, with the crystal pulled and pushed by up to 0.8%. As a check, a set that samples the zone more coarsely (one special wavevector, in a supercell of 40 atoms) gives a mean coefficient of 5.3 × 10⁻⁶/K and a mean Grüneisen parameter of 1.11, both at 300 K. In one direction the two sets' coefficients differ by up to 2.6 × 10⁻⁶/K. Both sets were chosen by the learned potential PET-OMat, which gives 8.2 × 10⁻⁶/K for the mean coefficient at 300 K, on a structure that the potential relaxed and DFT didn't.", "At 300 K the mean linear coefficient is 5.1 × 10⁻⁶/K: 5.4 along a, 5.9 along b and 1.1 along c. The mean coefficient is 3.5 at 200 K, 5.9 at 400 K, 6.4 at 500 K, 6.8 at 700 K, 7.0 at 1000 K and 7.1 at 1300 K, and averages 6.5 from 300 to 1000 K. The modes and the stiffness are kept as at 0 K, so above 300 K a real crystal's coefficient usually rises further than these do. At 100 K these wavevectors give 0.9, which may be far off, since they stand poorly for the lowest modes.", "At 300 K the coefficient is the mean Grüneisen parameter, 1.06, times the heat capacity, 3.03 J/(K cm³), over three times the bulk modulus, 209.9 GPa by Reuss's bound, all at the volume that zero-point motion gives at 0 K. The first two multiply to the thermal pressure coefficient, by which the pressure rises at fixed volume: 3.21 MPa/K. The full quasi-harmonic approximation, which lets the crystal soften as it swells and here, as a simplification, takes each frequency as a straight line in the strain, gives 5.2 × 10⁻⁶/K, and in insulators tends to overshoot.", "The lowest third of the modes, at 218 cm⁻¹ on average and with 80% of their kinetic energy on V, have a Grüneisen parameter of 0.51, and add 1.0 × 10⁻⁶/K to the mean coefficient. For the middle third (384 cm⁻¹, 70% on O) those are 1.32 and 2.2, and for the highest (555 cm⁻¹, 89% on O) 1.57 and 1.9. In the coarser set of wavevectors the parameters differ from these by up to 0.31, and the frequencies by up to 2%. Modes with a negative Grüneisen parameter cancel 3% of what the rest adds. In the coarser set that share is 0%.", "In so low a symmetry the expansion's principal directions needn't be the cell's axes. The three principal coefficients are 1.1, 5.9 and 8.4 × 10⁻⁶/K at 300 K. The lowest lies at 50° to a, 90° to b and 6° to c, and the highest at 40° to a, 90° to b and 84° to c. At that rate β changes by −0.25° for each 1000 K.", "Zero-point motion changes the static crystal's volume by +0.69%, and warming to 300 K by a further +0.20%, which makes 10.23 Å³ per atom. That takes the bulk modulus from the static crystal's 214.8 GPa to 208.4. The heat capacity at 300 K is 18.7 J/(K·mol of atoms) at constant volume, and 18.7 at constant pressure.", "The calculated modes' frequencies follow, in cm⁻¹ at the volume of 0 K, with each one's Grüneisen parameter under an even pressure in brackets. At q = (1/2, 1/2, 1/2), which stands for 50.0% of the zone: 131 (−0.86), 175 (0.38), 193 (1.35), 197 (−0.01), 221 (0.61), 228 (0.49), 229 (0.50), 236 (0.86), 269 (1.19), 294 (1.51), 302 (1.13), 311 (1.04), 351 (1.41), 368 (1.48), 379 (1.26), 394 (0.74), 402 (1.81), 416 (1.03), 456 (1.50), 458 (1.44), 475 (1.35), 485 (1.82), 489 (2.19), 523 (1.82), 526 (1.47), 544 (1.46), 603 (1.46), 607 (1.51), 646 (1.07), 656 (1.24). At the zone-boundary point q = (1, 0, 0), which stands for 50.0% of the zone: 152 (−0.28), 162 (0.32), 177 (−0.42), 207 (0.75), 218 (1.09), 228 (0.76), 229 (0.05), 257 (0.84), 259 (0.52), 296 (0.89), 328 (1.04), 332 (0.82), 340 (1.43), 357 (1.55), 379 (1.03), 394 (1.45), 397 (1.82), 404 (1.97), 442 (0.86), 459 (1.74), 477 (1.63), 480 (1.94), 490 (2.29), 519 (1.94), 540 (1.16), 548 (1.37), 575 (1.25), 611 (1.43), 631 (1.40), 666 (1.05).", "In DFT the crystal has no imaginary mode at the wavevectors that were calculated for these numbers, near the volume that zero-point motion gives it. It is stable throughout the zone in the learned potential PET-OMat, on a structure that the potential relaxed and DFT didn't. Left out are defects, melting and other changes of phase, and any anharmonicity beyond the modes' shift with strain. The spins are held in their order of 0 K at every temperature, so the change of volume as that order is lost, as in Invar, is left out too, as is their heat capacity. Heat's excitation of an ion's low-lying d or f levels isn't calculated, so where such levels are unequally filled the axes can be far off.", "A separate calculation of its harmonic spectrum, by frozen waves, found no imaginary mode at its own wavevectors.", "The remaining notes are on the crystal's structure and ground state.", "The crystal's relaxation began in space group R-3c with 10 atoms in the primitive cell, and didn't keep that symmetry.", "The magnetic order is undecided, since the states that were compared may fill their orbitals differently.", "Against the structure on which the magnetic orders were first compared, the lowest one's relaxation strains the crystal by up to 2.5% and shifts atoms by up to 0.07 Å."]}, "run_times": {"this_property": ["The learned potential PET-OMat, relaxation, and quasi-harmonic phonons in supercells (10-atom unit cell): 96 s on 4 vCPUs (AMD EPYC).", "r²SCAN+U single point, 302 runs (spin-polarised): from 13 s (20 atoms, 240 k-points) to 2.7 min (40 atoms, 128 k-points) on 16 vCPUs (AMD EPYC), summing to 7.8 h.", "Together these used 125 vCPU-hours."]}}